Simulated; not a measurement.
{"formula": "TaNbW", "space_group": "Cmcm", "property": "orbital make-up of the electronic states", "method": {"name": "r²SCAN, with Löwdin's projections of the states", "program": "our DFT code", "known_error": "In our tests on 61 crystals, our DFT code and VASP agreed within 0.05 eV on a centre and 1 point on a share nine times in ten, but another choice of orbitals often changes a share by 10 to 60% of itself, and typically moves a centre by 0.1 eV, or by 0.3 for an early metal's d and 0.7 for a metal's p."}, "notes": ["Our DFT code projects the states on free atoms' orbitals, made orthogonal by Löwdin's method, and our own script averages over energy, so counts and shares are approximate.", "A shell's centre is the mean energy of the middle 80% of its filled states, over all its element's atoms, and its marks are the means around their 10% and 90% points. Its count includes its share of the bonds, so a formally empty shell has one too.", "Energies are from the Fermi level, and states are counted down to −17 eV. A shell may have gaps between its marks, so its centre is a mean and needn't be a level. Weight in a distant band can pull a mark far out, and the centre too.", "Densities of states are of both spins, and are converged to about 5%, except beside narrow peaks and in dips. Those at the Fermi level are averaged over about 0.1 eV, so beside a steep edge they take in its tail.", "The rest of the states lies in shells that aren't named, such as most elements' outer s, or in no orbital, as between the atoms. Most metals' empty p shells aren't projected on, so their neighbours' counts and shares take in part of that weight.", "These states are calculated without spin–orbit coupling, which would split Ta 5d and W 5d."], "structure": {"cell": {"a": 4.587, "b": 9.82, "c": 4.59}, "sites": [["Ta", "4c", 0, 0.0887, 0.25], ["Nb", "4c", 0, 0.4108, 0.25], ["W", "4c", 0, 0.7507, 0.25]], "relaxed_in": "r²SCAN", "starting_structure": "a calculated one from the Alexandria database"}, "values": {"filled_shells": {"Ta 5d": {"electrons_per_atom": 4.0, "centre_eV": -1.89, "lower_mark_eV": -3.9, "upper_mark_eV": -0.4}, "Nb 4d": {"electrons_per_atom": 4.3, "centre_eV": -1.93, "lower_mark_eV": -4.1, "upper_mark_eV": -0.4}, "W 5d": {"electrons_per_atom": 5.0, "centre_eV": -1.99, "lower_mark_eV": -3.9, "upper_mark_eV": -0.5}}, "states_at_the_fermi_level_per_eV_per_atom": 0.95, "mean_states_per_eV_per_atom_in_ranges_from_the_fermi_level": {"−1.5 to 0 eV": 1.31, "−0.3 to 0 eV": 1.1, "0 to 0.3 eV": 0.77, "0 to 1.5 eV": 0.45}, "shares_at_the_fermi_level_percent": {"W 5d": 31, "Ta 5d": 27, "Nb 4d": 27, "the rest": 14}, "states_at_the_fermi_level_per_eV_per_atom_of_its_element": {"Ta 5d": 0.78, "Nb 4d": 0.77, "W 5d": 0.88}}, "ground_state": {"method": "r²SCAN", "program": "our DFT code", "energy_above_hull_meV_per_atom": 22, "magnetic_order": "none"}, "notes_on_the_results": {"notes": ["Within 1.5 eV of the Fermi level the density of states, per eV and atom and averaged over about 0.1 eV, is highest (1.56) at −0.55 eV. It stays above half of that from −2.18 to +0.13 eV, which reaches beyond those 1.5 eV. Within 1.5 eV of the Fermi level it is lowest (0.30) at +0.90 eV."]}, "run_times": {"this_property": ["Our DFT code, r²SCAN single point with density of states (6 atoms, 648 k-points, 3,584-point k-mesh for the density of states): 26 s on 16 vCPUs (Intel Xeon)."]}}